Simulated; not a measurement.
{"series": "the step Si–Si + HCl → Si–Cl + H–Si, at the O vacancy of amorphous SiO₂ in a stack of SiO₂ on Si(001), by its depth at interface 1, Si(001) under SiO₂", "what_changes": "its depth, and with it the local bonds and strain, which differ from site to site", "about": "These values are gathered from the members' own records, and the series may have further members that aren't given here. A pair of members is compared in the methods that have both. The methods disagree on it if two put it in opposite orders, each by more than any stated margin, and it's otherwise too close to tell if one is within that margin. Signs are counted likewise. A percentage is null where the mean size is within the margin. Agreement between methods doesn't show that they're right.", "quantities": [{"quantity": "the barrier from the start, in eV", "methods_and_checks": ["Plane-wave PAW DFT, with waves that fade out about a cutoff of 510 eV and end at 561, the one k-point (¼, ¼, ¼) and 0.01 eV of Gaussian smearing. A learned potential proposed each route, and r²SCAN and HSE06 each relaxed its ends and its elastic band, unless a member's note says otherwise. The other hybrids are single points on HSE06's path, and the other functionals on r²SCAN's. Each member has its own lowest route, so the partner atoms can differ, as well as what the series changes. A route has a start and an end. Each is this route's own local minimum, with the reactants or the products side by side, and their lowest form can lie well under it. A site alone was relaxed once from the clean stack's structure, with no search for lower forms. Against 10 measured activation energies of H₂'s reaction with dangling bonds and of the H's loss, with zero-point terms, HSE06 was 0.35 eV off on average (16% of their size). That missed our marks, but beat predicting no change between like cases. The others' mean misses were: HISS 0.36 eV (17%), r²SCAN 0.39 eV (18%). At the Si and Ge of a channel, its barriers counted from H₂ in the gas were on average 0.33 eV too low (21%), and its energies to free an H atom 0.48 eV too high (18%). Some of the measured barriers count from H₂ dissolved in the oxide, which could move that first error by 0.1 eV (6%) either way. Those are all in Si, SiGe, SiC or SiO₂, and no other material's, passivant's or step's energy was checked."], "members": [{"member": "at a depth of -0.1 Å (O197, which was bonded to four O)", "HSE06": 1.23, "HISS": 1.32, "r²SCAN": 1.08, "r²SCAN+rVV10": 1.07, "RPBE": 1.17}, {"member": "at a depth of 5.9 Å (O201, which was bonded to four O)", "note": "In HSE06 the program warned that an end may lie above its minimum, which would make the barrier from it too low. In HSE06 and r²SCAN an atom over 5 Å away moves by over 0.4 Å between the ends, so the energies may include a change in the stack itself.", "HSE06": 2.04, "HISS": 2.12, "r²SCAN": 1.94, "r²SCAN+rVV10": 1.95, "RPBE": 2.05}], "agreement": {"margin": 0.05, "all methods": {"on_each_member's_sign": {"agree": 2, "disagree": 0}, "on_each_pair's_order": {"agree": 1, "disagree": 0}}, "HISS against HSE06": {"on_each_member's_sign": {"agree": 2, "disagree": 0}, "on_each_pair's_order": {"agree": 1, "disagree": 0}, "mean_difference": 0.085, "mean_absolute_difference_as_percent_of_the_mean_size": 5.2, "mean_absolute_difference_in_changes_between_members_as_percent_of_their_mean_size": 1.2}, "r²SCAN against HSE06": {"on_each_member's_sign": {"agree": 2, "disagree": 0}, "on_each_pair's_order": {"agree": 1, "disagree": 0}, "mean_difference": -0.125, "mean_absolute_difference_as_percent_of_the_mean_size": 7.6, "mean_absolute_difference_in_changes_between_members_as_percent_of_their_mean_size": 6.2}, "r²SCAN+rVV10 against HSE06": {"on_each_member's_sign": {"agree": 2, "disagree": 0}, "on_each_pair's_order": {"agree": 1, "disagree": 0}, "mean_difference": -0.125, "mean_absolute_difference_as_percent_of_the_mean_size": 7.6, "mean_absolute_difference_in_changes_between_members_as_percent_of_their_mean_size": 8.6}, "RPBE against HSE06": {"on_each_member's_sign": {"agree": 2, "disagree": 0}, "on_each_pair's_order": {"agree": 1, "disagree": 0}, "mean_difference": -0.025, "mean_absolute_difference_as_percent_of_the_mean_size": 2.1, "mean_absolute_difference_in_changes_between_members_as_percent_of_their_mean_size": 8.6}}}, {"quantity": "the reverse barrier, in eV", "methods_and_checks": ["Plane-wave PAW DFT, with waves that fade out about a cutoff of 510 eV and end at 561, the one k-point (¼, ¼, ¼) and 0.01 eV of Gaussian smearing. A learned potential proposed each route, and r²SCAN and HSE06 each relaxed its ends and its elastic band, unless a member's note says otherwise. The other hybrids are single points on HSE06's path, and the other functionals on r²SCAN's. Each member has its own lowest route, so the partner atoms can differ, as well as what the series changes. A route has a start and an end. Each is this route's own local minimum, with the reactants or the products side by side, and their lowest form can lie well under it. A site alone was relaxed once from the clean stack's structure, with no search for lower forms. Against 10 measured activation energies of H₂'s reaction with dangling bonds and of the H's loss, with zero-point terms, HSE06 was 0.35 eV off on average (16% of their size). That missed our marks, but beat predicting no change between like cases. The others' mean misses were: HISS 0.36 eV (17%), r²SCAN 0.39 eV (18%). At the Si and Ge of a channel, its barriers counted from H₂ in the gas were on average 0.33 eV too low (21%), and its energies to free an H atom 0.48 eV too high (18%). Some of the measured barriers count from H₂ dissolved in the oxide, which could move that first error by 0.1 eV (6%) either way. Those are all in Si, SiGe, SiC or SiO₂, and no other material's, passivant's or step's energy was checked."], "members": [{"member": "at a depth of -0.1 Å (O197, which was bonded to four O)", "HSE06": 0.9, "HISS": 1.06, "r²SCAN": 0.78, "r²SCAN+rVV10": 0.78, "RPBE": 0.53}, {"member": "at a depth of 5.9 Å (O201, which was bonded to four O)", "note": "In HSE06 the program warned that an end may lie above its minimum, which would make the barrier from it too low. In HSE06 and r²SCAN an atom over 5 Å away moves by over 0.4 Å between the ends, so the energies may include a change in the stack itself.", "HSE06": 1.56, "HISS": 1.7, "r²SCAN": 1.51, "r²SCAN+rVV10": 1.52, "RPBE": 1.39}], "agreement": {"margin": 0.05, "all methods": {"on_each_member's_sign": {"agree": 2, "disagree": 0}, "on_each_pair's_order": {"agree": 1, "disagree": 0}}, "HISS against HSE06": {"on_each_member's_sign": {"agree": 2, "disagree": 0}, "on_each_pair's_order": {"agree": 1, "disagree": 0}, "mean_difference": 0.15, "mean_absolute_difference_as_percent_of_the_mean_size": 12.2, "mean_absolute_difference_in_changes_between_members_as_percent_of_their_mean_size": 3.0}, "r²SCAN against HSE06": {"on_each_member's_sign": {"agree": 2, "disagree": 0}, "on_each_pair's_order": {"agree": 1, "disagree": 0}, "mean_difference": -0.085, "mean_absolute_difference_as_percent_of_the_mean_size": 6.9, "mean_absolute_difference_in_changes_between_members_as_percent_of_their_mean_size": 10.6}, "r²SCAN+rVV10 against HSE06": {"on_each_member's_sign": {"agree": 2, "disagree": 0}, "on_each_pair's_order": {"agree": 1, "disagree": 0}, "mean_difference": -0.08, "mean_absolute_difference_as_percent_of_the_mean_size": 6.5, "mean_absolute_difference_in_changes_between_members_as_percent_of_their_mean_size": 12.1}, "RPBE against HSE06": {"on_each_member's_sign": {"agree": 2, "disagree": 0}, "on_each_pair's_order": {"agree": 1, "disagree": 0}, "mean_difference": -0.27, "mean_absolute_difference_as_percent_of_the_mean_size": 22.0, "mean_absolute_difference_in_changes_between_members_as_percent_of_their_mean_size": 30.3}}}, {"quantity": "the reaction energy, in eV", "methods_and_checks": ["Plane-wave PAW DFT, with waves that fade out about a cutoff of 510 eV and end at 561, the one k-point (¼, ¼, ¼) and 0.01 eV of Gaussian smearing. A learned potential proposed each route, and r²SCAN and HSE06 each relaxed its ends and its elastic band, unless a member's note says otherwise. The other hybrids are single points on HSE06's path, and the other functionals on r²SCAN's. Each member has its own lowest route, so the partner atoms can differ, as well as what the series changes. A route has a start and an end. Each is this route's own local minimum, with the reactants or the products side by side, and their lowest form can lie well under it. A site alone was relaxed once from the clean stack's structure, with no search for lower forms. Against 10 measured activation energies of H₂'s reaction with dangling bonds and of the H's loss, with zero-point terms, HSE06 was 0.35 eV off on average (16% of their size). That missed our marks, but beat predicting no change between like cases. The others' mean misses were: HISS 0.36 eV (17%), r²SCAN 0.39 eV (18%). At the Si and Ge of a channel, its barriers counted from H₂ in the gas were on average 0.33 eV too low (21%), and its energies to free an H atom 0.48 eV too high (18%). Some of the measured barriers count from H₂ dissolved in the oxide, which could move that first error by 0.1 eV (6%) either way. Those are all in Si, SiGe, SiC or SiO₂, and no other material's, passivant's or step's energy was checked."], "members": [{"member": "at a depth of -0.1 Å (O197, which was bonded to four O)", "HSE06": 0.34, "HISS": 0.25, "r²SCAN": 0.3, "r²SCAN+rVV10": 0.29, "RPBE": 0.64}, {"member": "at a depth of 5.9 Å (O201, which was bonded to four O)", "note": "In HSE06 the program warned that an end may lie above its minimum, which would make the barrier from it too low. In HSE06 and r²SCAN an atom over 5 Å away moves by over 0.4 Å between the ends, so the energies may include a change in the stack itself.", "HSE06": 0.47, "HISS": 0.42, "r²SCAN": 0.43, "r²SCAN+rVV10": 0.43, "RPBE": 0.65}], "agreement": {"margin": 0.05, "all methods": {"on_each_member's_sign": {"agree": 2, "disagree": 0}, "on_each_pair's_order": {"agree": 0, "disagree": 0, "too_close_to_tell": 1}}, "HISS against HSE06": {"on_each_member's_sign": {"agree": 2, "disagree": 0}, "on_each_pair's_order": {"agree": 1, "disagree": 0}, "mean_difference": -0.07, "mean_absolute_difference_as_percent_of_the_mean_size": 17.3, "mean_absolute_difference_in_changes_between_members_as_percent_of_their_mean_size": 30.8}, "r²SCAN against HSE06": {"on_each_member's_sign": {"agree": 2, "disagree": 0}, "on_each_pair's_order": {"agree": 1, "disagree": 0}, "mean_difference": -0.04, "mean_absolute_difference_as_percent_of_the_mean_size": 9.9, "mean_absolute_difference_in_changes_between_members_as_percent_of_their_mean_size": 0.0}, "r²SCAN+rVV10 against HSE06": {"on_each_member's_sign": {"agree": 2, "disagree": 0}, "on_each_pair's_order": {"agree": 1, "disagree": 0}, "mean_difference": -0.045, "mean_absolute_difference_as_percent_of_the_mean_size": 11.1, "mean_absolute_difference_in_changes_between_members_as_percent_of_their_mean_size": 7.7}, "RPBE against HSE06": {"on_each_member's_sign": {"agree": 2, "disagree": 0}, "on_each_pair's_order": {"agree": 0, "disagree": 0, "too_close_to_tell": 1}, "mean_difference": 0.24, "mean_absolute_difference_as_percent_of_the_mean_size": 59.3, "mean_absolute_difference_in_changes_between_members_as_percent_of_their_mean_size": 92.3}}}, {"quantity": "the top's height over the separated reactants, with the site neutral, any molecule in the gas and any carrier at the band edge of Si, in eV", "methods_and_checks": ["Plane-wave PAW DFT, with waves that fade out about a cutoff of 510 eV and end at 561, the one k-point (¼, ¼, ¼) and 0.01 eV of Gaussian smearing. A learned potential proposed each route, and r²SCAN and HSE06 each relaxed its ends and its elastic band, unless a member's note says otherwise. The other hybrids are single points on HSE06's path, and the other functionals on r²SCAN's. Each member has its own lowest route, so the partner atoms can differ, as well as what the series changes. A route has a start and an end. Each is this route's own local minimum, with the reactants or the products side by side, and their lowest form can lie well under it. A site alone was relaxed once from the clean stack's structure, with no search for lower forms. Against 10 measured activation energies of H₂'s reaction with dangling bonds and of the H's loss, with zero-point terms, HSE06 was 0.35 eV off on average (16% of their size). That missed our marks, but beat predicting no change between like cases. The others' mean misses were: HISS 0.36 eV (17%), r²SCAN 0.39 eV (18%). At the Si and Ge of a channel, its barriers counted from H₂ in the gas were on average 0.33 eV too low (21%), and its energies to free an H atom 0.48 eV too high (18%). Some of the measured barriers count from H₂ dissolved in the oxide, which could move that first error by 0.1 eV (6%) either way. Those are all in Si, SiGe, SiC or SiO₂, and no other material's, passivant's or step's energy was checked."], "members": [{"member": "at a depth of -0.1 Å (O197, which was bonded to four O)", "HSE06": 1.33, "HISS": 1.37, "r²SCAN": 0.97, "r²SCAN+rVV10": 0.69, "RPBE": 1.63}, {"member": "at a depth of 5.9 Å (O201, which was bonded to four O)", "note": "In HSE06 the program warned that an end may lie above its minimum, which would make the barrier from it too low. In HSE06 and r²SCAN an atom over 5 Å away moves by over 0.4 Å between the ends, so the energies may include a change in the stack itself.", "HSE06": 2.67, "HISS": 2.64, "r²SCAN": 2.31, "r²SCAN+rVV10": 2.03, "RPBE": 3.26}], "agreement": {"margin": 0.05, "all methods": {"on_each_member's_sign": {"agree": 2, "disagree": 0}, "on_each_pair's_order": {"agree": 1, "disagree": 0}}, "HISS against HSE06": {"on_each_member's_sign": {"agree": 2, "disagree": 0}, "on_each_pair's_order": {"agree": 1, "disagree": 0}, "mean_difference": 0.005, "mean_absolute_difference_as_percent_of_the_mean_size": 1.7, "mean_absolute_difference_in_changes_between_members_as_percent_of_their_mean_size": 5.2}, "r²SCAN against HSE06": {"on_each_member's_sign": {"agree": 2, "disagree": 0}, "on_each_pair's_order": {"agree": 1, "disagree": 0}, "mean_difference": -0.36, "mean_absolute_difference_as_percent_of_the_mean_size": 18.0, "mean_absolute_difference_in_changes_between_members_as_percent_of_their_mean_size": 0.0}, "r²SCAN+rVV10 against HSE06": {"on_each_member's_sign": {"agree": 2, "disagree": 0}, "on_each_pair's_order": {"agree": 1, "disagree": 0}, "mean_difference": -0.64, "mean_absolute_difference_as_percent_of_the_mean_size": 32.0, "mean_absolute_difference_in_changes_between_members_as_percent_of_their_mean_size": 0.0}, "RPBE against HSE06": {"on_each_member's_sign": {"agree": 2, "disagree": 0}, "on_each_pair's_order": {"agree": 1, "disagree": 0}, "mean_difference": 0.445, "mean_absolute_difference_as_percent_of_the_mean_size": 22.2, "mean_absolute_difference_in_changes_between_members_as_percent_of_their_mean_size": 21.6}}}]}